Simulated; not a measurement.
{"formula": "Ti3Pd2In2", "space_group": "R-3m", "property": "relaxed structure and formation energy", "method": {"name": "r²SCAN", "program": "dft", "known_error": "On alloys and other crystals with few anions or none in our tests, it missed measured formation enthalpies by 0.05 eV per atom and volumes by 1.5% on average. Its competing phases and elements may have used any of our builds. Put on one zero, their energies agreed within 0.13 meV per atom in nine of ten, but about one magnetic run in fifty ended in another state."}, "notes": ["A learned potential took the relaxation's first steps, and DFT finished it. No distortion of lower symmetry was looked for, except any that an order of spins or orbitals brings, so the crystal may be unstable against one.", "The hull is built from a list of measured and predicted phases of these elements, in the same method. Most of those were relaxed by a learned potential and then loosely by DFT, which in a few left the potential's cell as it was.", "In our tests the cohesive energies of 22 transition metals missed by 0.4 eV per atom on average, and a compound carries its elements' errors in proportion.", "The states at the Fermi level are averaged over about 0.1 eV.", "A label such as Ti1 counts that element's sites, in the structure's order.", "The formation energy is relative to ω-Ti (lower in r²SCAN than its usual form), fcc Pd (ferromagnetic in r²SCAN, unlike the real metal; the moments lower that metal by about 10 meV per Pd atom) and tetragonal In.", "Our list of phases has no other structure of this formula, so none was compared.", "r²SCAN can give a metal moments that are too large, or that the real one lacks, and can choose the wrong order."], "caution": "Some of these results are doubtful; see the notes after them.", "values": {"formation_energy_eV_per_atom": -0.449, "energy_above_hull_meV_per_atom": 16, "cohesive_energy_eV_per_atom": 4.31, "band_gap_eV": 0.0, "states_at_fermi_level_per_eV_per_atom": 0.41, "unenhanced_sommerfeld_coefficient_mJ_per_K2_per_mol_of_atoms": 0.98, "density_g_per_cm3": 7.94, "volume_Å3_per_atom": 17.5, "magnetic_order": "ferromagnetic", "kind_of_order_is_decided_in_this_method": false, "net_moment_μB_per_formula_unit": 4.08, "dimensions_of_bonding": 3, "is_polar": false, "nearest_neighbours_Å": {"Ti–Pd": 2.64, "Pd–In": 2.73, "Ti–Ti": 2.8}, "neighbours": {"Ti1": "2 Ti at 2.89 Å, 6 Pd at 2.89 Å and 6 In at 3.17 Å", "Ti2": "4 Pd (1 at 2.64 and 3 at 3.19 Å), 4 Ti (3 at 2.80 and 1 at 2.89 Å) and 3 In at 2.90 Å", "Pd": "7 Ti (1 at 2.64, 3 at 2.89 and 3 at 3.19 Å) and 4 In (3 at 2.73 and 1 at 2.85 Å)", "In": "4 Pd (3 at 2.73 and 1 at 2.85 Å), 6 Ti (3 at 2.90 and 3 at 3.17 Å) and 1 In at 3.20 Å"}, "shortest_distances_of_other_pairs_Å": {"Pd–Pd": 3.49}, "lowest_mixture_of_other_formulas": [{"formula": "Ti3Pd2In3", "space_group": "P-62m", "share_of_atoms": 0.686, "formation_energy_eV_per_atom": -0.451, "structure_is_from": "OQMD"}, {"formula": "Ti2Pd", "space_group": "I4/mmm", "share_of_atoms": 0.171, "formation_energy_eV_per_atom": -0.453, "structure_is_from": "the Materials Project"}, {"formula": "Ti2Pd2In", "space_group": "P4_2/mnm", "share_of_atoms": 0.143, "formation_energy_eV_per_atom": -0.544, "structure_is_by_analogy": true}], "energy_above_that_mixture_meV_per_atom": 16}, "structure": {"cell": {"a": 4.61, "c": 19.97}, "sites": [["Ti", "3a", 0, 0, 0], ["Ti", "6c", 0, 0, 0.1447], ["Pd", "6c", 0, 0, 0.277], ["In", "6c", 0, 0, 0.4198]], "relaxed_in": "r²SCAN", "before_relaxation": {"source": "a calculated one from the Alexandria database", "space_group": "R-3m", "cell": {"a": 4.642, "c": 19.815}, "sites": [["Ti", "3a", 0, 0, 0], ["Ti", "6c", 0, 0, 0.1437], ["Pd", "6c", 0, 0, 0.2769], ["In", "6c", 0, 0, 0.4211]]}}, "notes_on_the_results": {"notes": ["The magnetic order is undecided, since the lowest states are too close to rank with confidence."]}, "run_times": {"relaxation_and_ground_state": ["The learned potential PET-MAD, first guess at the structure, which DFT may not use (7 atoms): 17 s on 4 vCPUs (AMD EPYC).", "r²SCAN single point, 6 runs (7 atoms): from 7 s (392 k-points, light settings) to 33 s (864 k-points, spin-polarised) on 4 vCPUs, summing to 1.7 min.", "r²SCAN single point, 5 runs (14 atoms, spin-polarised): from 12 s to 22 s (both of those: 196 k-points, light settings) on 16 vCPUs (AMD EPYC), summing to 78 s.", "r²SCAN relaxation, 3 runs (spin-polarised): from 13 s (7 atoms, 320 k-points, 7 steps) to 42 s (14 atoms, 169 k-points, 6 steps) on 16 vCPUs (AMD EPYC), summing to 77 s.", "r²SCAN single point, 3 runs (14 atoms, 196 k-points, spin-polarised, light settings): 13 to 26 s each on 16 vCPUs (AMD EPYC), summing to 65 s.", "r²SCAN relaxation (14 atoms, 168 k-points, spin-polarised, 8 steps): 7.9 min on 16 vCPUs (AMD EPYC).", "r²SCAN single point with band energies (7 atoms, 864 k-points, bands at 168 k-points, spin-polarised): 15 s on 16 vCPUs (AMD EPYC).", "Together these used 3.3 vCPU-hours."]}}